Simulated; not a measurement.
{"property": "formation energy and charge levels of a defect in a 2D semiconductor or insulator", "host": "monolayer PtS₂ (1T)", "formula": "PtS2", "defect": "Pd on a site of Pt beside an adatom of H", "symbol": "Pd_Pt–H_ad", "series": ["Atoms on a site of Pt, beside an adatom of H, in monolayer PtS₂, with what is put in changing", "Monolayers with Pd on the site of a cation beside H as an adatom, with the host changing"], "method": "Plane-wave PAW DFT in our DFT code, on a free-standing monolayer that repeats only in its plane, with no symmetry and no vibrations. r²SCAN+rVV10 made 117 rough relaxations in a cell of 36 sites at one k-point, from different sites, remade bonds, random moves and net spins, and from the lowest neutral shapes among 120 relaxations in a learned potential. The search had no starts from the learned potential PET-MAD. In 3,051 other cases its starts gave a neutral form over 0.1 eV (4% of a typical gap) below the other first starts' in 1.0%, and such a form of another defect in 2.4%. That test covered only neutral states. r²SCAN+rVV10 relaxed the lowest few at each charge in the main cell of 75 sites at Γ, and HSE06, which has no dispersion here, relaxed the lowest few of those, and each charge's shape at the next. r²SCAN+rVV10 also tried HSE06's lowest. rev-vdW-DF2 relaxed only r²SCAN+rVV10's lowest, or failing that HSE06's. Each of these three functionals has its own lattice, which is held. Forces were brought under 0.025 eV/Å. The charges from −2 to +2 were tried. The screened hybrid is a single point on HSE06's structure. It is r²SCAN with a share of exact exchange that follows the sheet's calculated screening, from 7% at short range to 100% at long range. Spin–orbit coupling is only in the values that name it, which are single points with any moment along the normal. Each listed charge's lowest state in the main cell was tested by our DFT code's search for lower electronic states. A charged cell is corrected to a lone defect by our own form of the dielectric-slab correction (after Komsa and others, Phys. Rev. X 4, 031044), with r²SCAN+rVV10's static polarisabilities and the far atoms' potentials.", "lab_check_and_known_error": "This kind missed its lab check for levels, sites and ionisation energies, and passed it for the type of doping. The levels were measured by tunnelling in Mo and W dichalcogenides on substrates, while these sheets are free, and are themselves uncertain by 0.1 to 0.35 eV. With spin–orbit shifts added, HSE06's one-electron levels missed 21 measured depths by 0.30 eV on average (14% of the gap, against a mark of 10%), mostly by being shallower, and ordered 87% of clearly different pairs rightly. Its charge transition levels missed 12 by 0.29 eV (15%), the screened hybrid's by 0.27 (14%), and both ordered only 55% rightly. HSE06 had the measured type of doping in 24 of 26 cases, and the site, shape or spin in 10 of 14, some of them measured on thicker crystals, and two hosts' ionisation energies missed by 3% on average. Before doubtful measurements were set aside those were 25 of 29, 10 of 15 and, for three hosts, 6%. No formation energy was checked against a measurement. In r²SCAN+rVV10, and mostly in Mo and W dichalcogenides, a cell about twice as large moved formation energies and levels by 0.02 eV on average (under 1% of the mean energy or gap), though a shallow carrier's can move by 0.2. In that functional VASP repeated 49 formation energies to 0.02 eV on average (0.7% of their mean size), and 99 levels to under 0.01 eV (0.3% of the gap). In 59 cases from across this kind, a search with three times the starts found an HSE06 state that was over 0.1 eV lower (4% of a typical gap) at 10 of 195 charges, by up to 0.85 eV, though at none in a Mo or W dichalcogenide.", "definitions": "A defect counts as named while its guests stay near their sites and no other atom leaves its own by most of a bond. Other defects of the same atoms, such as swaps, weren't searched in full. Charge transition levels are thermodynamic, between the lowest shapes and spins found at each charge, and include the weakly screened energy of charging a sheet in vacuum. Of the band gaps, only the screened hybrid's and G₀W₀'s have that energy too, so a level just beyond another method's edge (a negative depth) can be inside a free sheet's gap. The screened hybrid's depths can be a few tenths of an eV too large, as its gap is mostly wider than G₀W₀'s and lacks spin–orbit coupling. A substrate or a dielectric would narrow the gap, and make donors and acceptors shallower. A carrier spreads over the cell if its mean weight on the outer half of the atoms is over 60% of that on all. A charge that is only such a carrier isn't counted, and a method that doesn't hold a charge has no value for its levels. A defect that is positive at mid-gap acts as a donor, and one that is negative as an acceptor, while a neutral one may still be a deep trap. There two charges are given where a level lies within 0.1 eV, and a neutral defect's spread carrier counts as given up. The screening length is 2π times the in-plane polarisability. One-electron levels are Kohn–Sham eigenvalues above that method's valence band, aligned by the far atoms with no charge correction. They're among the ten bands on either side of the last filled one, less those that spread over the cell. Without spin or spin–orbit coupling each holds two electrons. HSE06's solid reservoirs have r²SCAN+rVV10's cells, which are scaled to its own minimum unless they hold layers, chains or molecules. In a limit that is rich in one of the host's elements, the monolayer sets the other's, and no further compound is considered. A method in which the monolayer is unstable against its elements has no such limits. Heights count from the bent sheet, and nearest atoms are in Å from the defect's middle, with z along the normal. Moments are Hirshfeld's. A small v is a vacancy.", "notes": ["HSE06 suits metals poorly, so its formation energies that rest on metallic Pt are less sure, though the levels don't rest on that. In HSE06, r²SCAN+rVV10 and rev-vdW-DF2 that metal has a cohesion of about 4.9, 6.1 and 5.9 eV an atom.", "HSE06 suits metals poorly, so its formation energies that rest on metallic Pd are less sure, though the levels don't rest on that. In HSE06, r²SCAN+rVV10 and rev-vdW-DF2 that metal has a cohesion of about 3.0, 4.4 and 4.0 eV an atom.", "In r²SCAN+rVV10 the level to the charge +2 lies well inside the valence band, and isn't listed.", "In r²SCAN+rVV10 the level to the charge -2 lies well inside the conduction band, and isn't listed."], "host_values": {"lattice_constants_Å": {"HSE06": [3.525], "r²SCAN+rVV10": [3.524], "rev-vdW-DF2": [3.551]}, "bonds_in_HSE06_Å": {"Pt–S": [2.38]}, "band_gap_eV": {"HSE06": 2.69, "screened hybrid": 3.16, "r²SCAN+rVV10": 2.06, "rev-vdW-DF2": 1.76, "r²SCAN+rVV10 with spin–orbit coupling": 2.02, "G₀W₀ from r²SCAN, on HSE06's structure": 3.03}, "valence_band_from_the_vacuum_eV": {"HSE06": -7.02, "screened hybrid": -7.26, "r²SCAN+rVV10": -6.68, "rev-vdW-DF2": -6.56, "r²SCAN+rVV10 with spin–orbit coupling": -6.6}, "static_screening_length_in_r²SCAN+rVV10_Å": 37.1, "carriers_trapped_by_the_perfect_sheet": {"about": "In the same cells and methods, the sheet with no defect was searched for a pair of holes or of electrons that traps itself, from joined atoms and broken bonds, and in HSE06 for a single carrier, from a few distortions. A positive depth means that they are lower trapped than in the band, and a negative one that the state is metastable. No barrier to trapping was calculated, and none of this was checked against a measurement.", "states": [{"carriers": "an electron", "structure_in_HSE06": "No bond is made or broken. The largest moment is 0.37 μB, on Pt.", "transition": "(0/-1)", "below_the_conduction_band_eV": {"HSE06": -0.29, "screened hybrid": 0.0}}, {"carriers": "a hole", "structure_in_HSE06": "No bond is made or broken. The largest moment is 0.27 μB, on S.", "transition": "(+1/0)", "above_the_valence_band_eV": {"HSE06": -0.38}}]}, "formation_energy_eV_per_formula_unit": {"HSE06": -1.43, "r²SCAN+rVV10": -1.1, "rev-vdW-DF2": -0.99}}, "formation_energy_when_neutral_eV": {"from fcc Pd, H₂ gas and fcc Pt": {"HSE06": 1.0, "r²SCAN+rVV10": 0.93, "rev-vdW-DF2": 0.95}, "on the two limits": "They are lower bounds, since a guest's own compounds with the host's elements may form first, which can raise them by several eV.", "Pt-rich, with Pd from fcc Pd and H from H₂ gas": {"HSE06": 1.0, "r²SCAN+rVV10": 0.93, "rev-vdW-DF2": 0.95}, "S-rich, with Pd from fcc Pd and H from H₂ gas": {"HSE06": -0.44, "r²SCAN+rVV10": -0.17, "rev-vdW-DF2": -0.04}}, "energy_to_part_it_into_its_two_neutral_defects_eV": {"HSE06": 0.56, "r²SCAN+rVV10": 0.46, "rev-vdW-DF2": 0.4}, "charge_with_the_Fermi_level_at_mid_gap": {"HSE06": "0", "screened hybrid": "0", "r²SCAN+rVV10": "0", "rev-vdW-DF2": "0"}, "charges_stable_within_the_gap": {"HSE06": [1, 0, -1], "screened hybrid": [1, 0, -1]}, "charge_transition_levels": [{"transition": "(+1/0)", "from_the_vacuum_eV": {"HSE06": -6.22, "screened hybrid": -6.22, "r²SCAN+rVV10": -6.15, "rev-vdW-DF2": -6.1, "r²SCAN+rVV10 with spin–orbit coupling": -6.16}, "above_the_valence_band_eV": {"HSE06": 0.79, "screened hybrid": 1.05, "r²SCAN+rVV10": 0.53, "rev-vdW-DF2": 0.46, "r²SCAN+rVV10 with spin–orbit coupling": 0.44}, "below_the_conduction_band_eV": {"HSE06": 1.9, "screened hybrid": 2.12, "r²SCAN+rVV10": 1.53, "rev-vdW-DF2": 1.3, "r²SCAN+rVV10 with spin–orbit coupling": 1.57}}, {"transition": "(0/-1)", "from_the_vacuum_eV": {"HSE06": -4.9, "screened hybrid": -4.87, "r²SCAN+rVV10": -4.85, "rev-vdW-DF2": -5.01, "r²SCAN+rVV10 with spin–orbit coupling": -4.85}, "above_the_valence_band_eV": {"HSE06": 2.11, "screened hybrid": 2.4, "r²SCAN+rVV10": 1.83, "rev-vdW-DF2": 1.55, "r²SCAN+rVV10 with spin–orbit coupling": 1.75}, "below_the_conduction_band_eV": {"HSE06": 0.58, "screened hybrid": 0.76, "r²SCAN+rVV10": 0.24, "rev-vdW-DF2": 0.21, "r²SCAN+rVV10 with spin–orbit coupling": 0.27}}], "agreement_of_the_methods": "HSE06, r²SCAN+rVV10 and rev-vdW-DF2 agree on the sign of the formation energy from the elements, and span 0.07 eV, or 7% of the largest. HSE06, screened hybrid, r²SCAN+rVV10 and rev-vdW-DF2 agree on its charge at mid-gap. From the vacuum, the 4 functionals' (+1/0) levels span 0.12 eV, or 4% of HSE06's gap. From the vacuum, the 4 functionals' (0/-1) levels span 0.16 eV, or 6% of HSE06's gap.", "states": [{"charge": 1, "method": "HSE06", "net_spin_μB": 0, "structure": "One Pd lies 0.05 Å sideways from a site of Pt, with 6 S at 2.32, 2.36 (×2), 2.39 and 2.41 (×2) Å. One H lies 1.28 Å beyond the sheet's outer plane of atoms, in line with a site of S along the normal, with 1 S at 1.35 Å. The Pd and the H are 3.32 Å apart.", "Bader_charges_e": ["Pd +0.56", "H +0.09"], "one_electron_levels_in_the_gap_eV": {"HSE06": ["2.02: empty, 59% on S, 28% on Pd, 10% on Pt", "2.26: empty, 63% on S, 25% on Pd, 11% on Pt", "2.60: empty, 58% on S, 39% on Pt"], "r²SCAN+rVV10 with spin–orbit coupling": ["1.28 (×2): empty", "1.53 (×2): empty", "1.88 (×2): empty", "1.94 (×2): empty"]}, "charge_correction_eV": 0.85, "nearest_atoms": ["Pd 0.96 0.55 0.06", "H -0.96 -0.55 2.54", "S -0.87 -0.50 1.19", "S 2.64 1.53 -1.19", "S 0.92 -1.51 -1.18", "S -0.85 1.55 -1.18", "S 2.71 -0.49 1.27", "S 0.93 2.59 1.27", "Pt -0.85 -2.56 0.05", "Pt -2.65 0.54 0.05", "Pt 4.44 0.53 0.01", "Pt 2.68 3.58 0.01", "Pt -0.85 3.59 0.04", "Pt 2.68 -2.53 0.04", "S -2.62 -3.57 1.26", "S -4.40 -0.49 1.26"]}, {"charge": 0, "method": "HSE06", "net_spin_μB": 1, "structure": "One Pd lies 0.07 Å along the normal and 0.07 Å sideways from a site of Pt, with 6 S at 2.35 (×4), 2.50 and 2.87 Å. One H lies 1.11 Å beyond the sheet's outer plane of atoms, leaning from its nearest atom, with 1 S at 1.36 Å. The Pd and the H are 4.22 Å apart.", "largest_moments_μB": ["S 0.40", "Pd 0.36"], "Bader_charges_e": ["Pd +0.49", "H +0.03"], "one_electron_levels_in_the_gap_eV": {"HSE06": ["0.02: up, filled, 82% on S, 14% on Pt", "0.50: up, filled, 64% on S, 25% on Pd, 10% on Pt", "0.02: down, filled, 75% on S, 20% on Pt, 5% on Pd", "0.05: down, filled, 82% on S, 14% on Pt", "2.09: down, empty, 57% on S, 29% on Pd, 12% on Pt"], "r²SCAN+rVV10 with spin–orbit coupling": ["0.06 (×2): filled", "0.58: filled", "1.39: empty"]}, "nearest_atoms": ["Pd 1.48 0.86 -0.03", "H -1.48 -0.86 2.44", "S -0.59 -0.34 1.56", "S 1.36 -1.22 -1.13", "S -0.38 1.79 -1.13", "S 1.48 2.86 1.20", "S 3.22 -0.15 1.20", "S 3.32 1.92 -1.35", "S -2.15 -3.30 1.31", "S -3.94 -0.21 1.31", "Pt -0.38 -2.25 0.14", "Pt -2.14 0.80 0.14", "Pt 4.96 0.84 -0.05", "Pt 3.21 3.88 -0.05", "Pt -0.34 3.86 0.03", "Pt 3.17 -2.22 0.03", "S -2.13 -1.23 -1.11", "Pt -3.90 -2.25 0.07"], "next_states_found": [{"higher_by_eV": {"HSE06": 0.14}, "net_spin_μB": 1, "structure": "One Pd lies 0.10 Å along the normal and 0.08 Å sideways from a site of Pt, with 5 S at 2.35 (×4) and 2.50 Å. From it, that site's other neighbours are 1 S at 3.15 Å. One H lies 1.66 Å along the normal and 1.18 Å sideways from a site of Pt, with 1 S at 1.36 Å. The sheet bends by 0.2 Å across the cell. The Pd and the H are 2.20 Å apart."}]}, {"charge": -1, "method": "HSE06", "net_spin_μB": 0, "structure": "One Pd lies 0.08 Å along the normal from a site of Pt, with 6 S at 2.33 (×4), 2.83 and 2.89 Å. One H lies 1.03 Å beyond the sheet's outer plane of atoms, leaning from its nearest atom, with 1 S at 1.36 Å. The sheet bends by 0.2 Å across the cell. The Pd and the H are 4.25 Å apart.", "Bader_charges_e": ["Pd +0.41", "H -0.01"], "one_electron_levels_in_the_gap_eV": {"HSE06": ["0.09: filled, 79% on S, 16% on Pt, 5% on Pd", "0.23: filled, 71% on S, 19% on Pt, 10% on Pd", "0.27: filled, 78% on S, 15% on Pt, 7% on Pd", "1.24: filled, 67% on S, 22% on Pd, 10% on Pt"], "r²SCAN+rVV10 with spin–orbit coupling": ["0.08 (×2): filled", "0.18 (×2): filled", "0.27 (×2): filled", "1.23 (×2): filled"]}, "charge_correction_eV": 0.81, "nearest_atoms": ["Pd 1.51 0.87 -0.07", "H -1.51 -0.87 2.36", "S -0.55 -0.32 1.57", "S 3.27 -0.09 1.13", "S 1.56 2.88 1.13", "S -0.35 1.80 -1.13", "S 1.39 -1.20 -1.13", "S -2.11 -3.27 1.34", "S -3.89 -0.19 1.34", "S 3.61 2.08 -1.54", "Pt -0.33 -2.22 0.15", "Pt -2.09 0.83 0.15", "Pt -0.27 3.88 0.01", "Pt 3.23 -2.18 0.01", "S -2.07 -1.20 -1.09", "Pt -3.84 -2.22 0.09", "Pt 5.04 0.89 -0.10", "Pt 3.29 3.92 -0.10"], "next_states_found": [{"higher_by_eV": {"HSE06": 0.04}, "net_spin_μB": 0, "structure": "One Pd lies 0.08 Å along the normal and 0.10 Å sideways from a site of Pt, with 1 H at 1.91 Å and 5 S at 2.34 (×4) and 2.75 Å. From it, that site's other neighbours are 1 S at 3.15 Å. One H lies 1.29 Å along the normal and 1.16 Å sideways from a site of Pt, with 1 S at 1.41 Å and 1 Pd at 1.91 Å. The sheet bends by 0.2 Å across the cell. The Pd and the H are 1.91 Å apart."}]}], "lowest_neutral_shapes_of_the_search": [{"method": "r²SCAN+rVV10, roughly, in the small cell", "above_the_lowest_eV": 0.0, "net_spin_μB": 1, "structure": "One Pd lies 0.07 Å along the normal and 0.06 Å sideways from a site of Pt, with 6 S at 2.37 (×4), 2.50 and 2.84 Å. One H lies 1.10 Å beyond the sheet's outer plane of atoms, leaning from its nearest atom, with 1 S at 1.36 Å. The Pd and the H are 4.20 Å apart."}, {"method": "r²SCAN+rVV10, roughly, in the small cell", "above_the_lowest_eV": 0.11, "net_spin_μB": 1, "structure": "One Pd lies 0.10 Å along the normal and 0.09 Å sideways from a site of Pt, with 5 S at 2.38 (×4) and 2.48 Å. From it, that site's other neighbours are 1 S at 3.09 Å. One H lies 1.56 Å along the normal and 1.12 Å sideways from a site of Pt, with 1 S at 1.37 Å. The Pd and the H are 2.07 Å apart."}, {"method": "r²SCAN+rVV10, roughly, in the small cell", "above_the_lowest_eV": 0.44, "net_spin_μB": 1, "structure": "One Pd lies 0.06 Å along the normal from a site of Pt, with 6 S at 2.38 (×2), 2.39 (×3) and 2.42 Å. One H lies 1.10 Å beyond the sheet's outer plane of atoms, leaning from its nearest atom, with 1 S at 1.37 Å. Of the host's atoms, these have drawn apart: Pt–S from 2.39 to 2.87 Å. The Pd and the H are 2.90 Å apart."}], "run_times": ["r²SCAN+rVV10 single point in our DFT code (36 atoms): 13 s on 4 vCPUs (AMD EPYC).", "r²SCAN+rVV10 rough relaxations of the search, up to eight in turn, in our DFT code, 23 runs (37 atoms): 52 to 1,516 s each on 4 vCPUs (AMD EPYC 9755).", "relaxations with a learned potential, and not DFT (37 atoms): 5 s on one shared H100.", "r²SCAN+rVV10 single point in our DFT code, 5 runs (75 to 76 atoms): 23 to 105 s each on 16 vCPUs (AMD EPYC, AMD EPYC 9755).", "r²SCAN+rVV10 relaxation in our DFT code, 13 runs (76 atoms): 85 to 261 s each on 16 vCPUs (AMD EPYC 9755).", "HSE06 single point in our DFT code (75 atoms): 15 s on one H200.", "HSE06 relaxation in our DFT code, 10 runs (76 atoms): 12 to 23 s each on one H100.", "HSE06 search for a lower electronic state in our DFT code, 4 runs (76 atoms): 25 to 54 s each on one H100.", "r²SCAN+rVV10 search for a lower electronic state in our DFT code, 4 runs (76 atoms): 214 to 439 s each on 16 vCPUs (AMD EPYC 9755).", "screened hybrid single point in our DFT code (75 atoms): 20 s on one H200.", "screened hybrid single point with a search for a lower electronic state in our DFT code, 3 runs (76 atoms): 30 to 57 s each on one H100.", "rev-vdW-DF2 single point in our DFT code (75 atoms): 38 s on 16 vCPUs (AMD EPYC).", "rev-vdW-DF2 relaxation with a search for a lower electronic state in our DFT code, 3 runs (76 atoms): 124 to 295 s each on 16 vCPUs (AMD EPYC 9755).", "r²SCAN+rVV10 spin–orbit single point in our DFT code (75 atoms): 12 s on one H200.", "r²SCAN+rVV10 spin–orbit single point with a search for a lower electronic state in our DFT code, 3 runs (76 atoms): 15 to 21 s each on one H100."]}